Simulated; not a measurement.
{"formula": "Dy4O4(BO3)Cl", "space_group": "P2_1/c", "property": "electric field gradients and quadrupole couplings", "method": {"name": "r²SCAN", "program": "our DFT code", "known_error": "In our tests on 74 crystals, 83 quadrupole couplings of various elements lay typically 10% from the measured ones, and within 25% four times in five, though small ones can be far off."}, "notes": ["The gradients are for atoms at rest. Vzz is the tensor's principal value of largest size. A coupling is the size of eQVzz/h, for the isotope's tabulated quadrupole moment Q (Stone, IAEA, INDC(NDS)-0833, 2021). A site's number counts its element's sites in the structure's order.", "Any hyperfine field from the 4f moments of Dy is left out.", "The remaining notes are on the crystal's structure and ground state.", "Dy is calculated as trivalent, with its 4f electrons held in the core, so their moment and levels are left out. Its PAW file is pslibrary's, regenerated with an added f projector that was set by agreement with VASP.", "The gap in r²SCAN is usually too narrow, but the 4f levels that are left out, above all Pr's and Tb's, can really lie inside a wide gap, and make the real one narrower still."], "caution": "Some of these results are doubtful; see the notes after them.", "values": {"sites": {"Dy1": {"Vzz_1e21_V_per_m2": null}, "Dy2": {"Vzz_1e21_V_per_m2": null}, "Dy3": {"Vzz_1e21_V_per_m2": null}, "Dy4": {"Vzz_1e21_V_per_m2": null}, "B": {"Vzz_1e21_V_per_m2": 2.79, "asymmetry": 0.06, "isotope": "11B", "quadrupole_coupling_size_MHz": 2.74, "highest_NQR_line_MHz": 1.37}, "O1": {"Vzz_1e21_V_per_m2": 1.04, "asymmetry": 0.64, "isotope": "17O", "quadrupole_coupling_size_MHz": 0.646, "highest_NQR_line_MHz": 0.181}, "O2": {"Vzz_1e21_V_per_m2": -0.77, "asymmetry": 0.7, "isotope": "17O", "quadrupole_coupling_size_MHz": 0.478, "highest_NQR_line_MHz": 0.133}, "O3": {"Vzz_1e21_V_per_m2": 1.26, "asymmetry": 0.66, "isotope": "17O", "quadrupole_coupling_size_MHz": 0.777, "highest_NQR_line_MHz": 0.218}, "O4": {"Vzz_1e21_V_per_m2": -1.1, "asymmetry": 0.79, "isotope": "17O", "quadrupole_coupling_size_MHz": 0.682, "highest_NQR_line_MHz": 0.187}, "O5": {"Vzz_1e21_V_per_m2": -5.73, "asymmetry": 0.92, "isotope": "17O", "quadrupole_coupling_size_MHz": 3.55, "highest_NQR_line_MHz": 0.95}, "O6": {"Vzz_1e21_V_per_m2": -5.66, "asymmetry": 0.56, "isotope": "17O", "quadrupole_coupling_size_MHz": 3.51, "highest_NQR_line_MHz": 0.997}, "O7": {"Vzz_1e21_V_per_m2": -6.73, "asymmetry": 0.61, "isotope": "17O", "quadrupole_coupling_size_MHz": 4.17, "highest_NQR_line_MHz": 1.18}, "Cl": {"Vzz_1e21_V_per_m2": 3.28, "asymmetry": 0.28, "Vzz_axis": "at 36° to its shortest bond (to Dy)", "isotope": "35Cl", "quadrupole_coupling_size_MHz": 6.48, "highest_NQR_line_MHz": 3.28}}}, "structure": {"cell": {"a": 8.575, "b": 8.002, "c": 12.219, "beta": 120.12}, "sites": [["Dy", "4e", 0.0711, 0.1396, 0.4202], ["Dy", "4e", 0.0754, 0.6172, 0.4087], ["Dy", "4e", 0.2977, 0.1244, 0.7793], ["Dy", "4e", 0.3193, 0.6141, 0.7801], ["B", "4e", 0.3686, 0.1314, 0.0866], ["O", "4e", 0.0395, 0.1222, 0.5971], ["O", "4e", 0.0738, 0.6212, 0.5928], ["O", "4e", 0.1796, 0.1175, 0.2826], ["O", "4e", 0.19, 0.6376, 0.2738], ["O", "4e", 0.2743, 0.1104, 0.9575], ["O", "4e", 0.3835, 0.2099, 0.6332], ["O", "4e", 0.4364, 0.502, 0.6662], ["Cl", "4e", 0.3836, 0.6515, 0.0328]], "relaxed_in": "r²SCAN", "starting_structure": "a calculated one from the Materials Project"}, "ground_state": {"method": "r²SCAN", "program": "our DFT code", "energy_above_hull_meV_per_atom": 0, "magnetic_order_without_4f_moments": "none"}, "notes_on_the_results": {"notes": ["In 10²¹ V/m², Vzz comes out as +17.6 (asymmetry 0.55) at Dy1, +18.7 (asymmetry 0.53) at Dy2, +13.0 (asymmetry 0.92) at Dy3 and +18.1 (asymmetry 0.64) at Dy4. That isn't given as a value, since the 4f electrons are frozen as a round shell, which leaves out their own gradient.", "By Löwdin's projections, Cl's p orbital along the axis of Vzz holds 1.80 electrons, and the two across it 1.85 each on average. These counts move charge from anions to cations, so they compare only between sites with like neighbours, and to about 0.03 electron. In our tests an imbalance of under 0.2 electron followed the gradient poorly.", "Where the asymmetry is near 1, Vzz's sign and axis say little."]}, "run_times": {"this_property": ["Our DFT code, r²SCAN single point with electric field gradients (52 atoms, 60 k-points): 29 s on 16 vCPUs (AMD EPYC).", "Our DFT code, r²SCAN single point (52 atoms, 60 k-points): 55 s on 16 vCPUs (AMD EPYC).", "Together these used 22 vCPU-minutes."]}}